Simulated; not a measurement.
{"formula": "C22H30N4O12Zn3", "space_group": "P-1", "property": "orbital make-up of the electronic states", "method": {"name": "r²SCAN+rVV10, with Löwdin's projections of the states", "program": "our DFT code", "known_error": "In our tests on 61 crystals, our DFT code and VASP agreed within 0.05 eV on a centre and 1 point on a share nine times in ten, but another choice of orbitals often changes a share by 10 to 60% of itself, and typically moves a centre by 0.1 eV, or by 0.3 for an early metal's d and 0.7 for a metal's p."}, "notes": ["Our DFT code projects the states on free atoms' orbitals, made orthogonal by Löwdin's method, and our own script averages over energy, so counts and shares are approximate.", "A shell's centre is the mean energy of the middle 80% of its filled states, over all its element's atoms, and its marks are the means around their 10% and 90% points. Its count includes its share of the bonds, so a formally empty shell has one too.", "In our tests against measurement (in arXiv:1505.05245 and arXiv:2007.11150), r²SCAN put the d states of Zn and Cd 1.6 to 3.2 eV too high.", "Energies are from the valence-band top, and states are counted down to −12 eV, or −17 for Zn 3d. A shell may have gaps between its marks, so its centre is a mean and needn't be a level. Weight in a distant band can pull a mark far out, and the centre too.", "The shares of the highest filled and the lowest empty state are means over any states that are degenerate with them. Those within 0.3 eV can differ, since a flatter band nearby can outweigh that state.", "The rest of the states lies in shells that aren't named, such as most elements' outer s, or in no orbital, as between the atoms. Most metals' empty p shells aren't projected on, so their neighbours' counts and shares take in part of that weight.", "The remaining notes are on the crystal's structure and ground state.", "The gap in r²SCAN+rVV10 is typically 20 to 30% too narrow, by our tests."], "caution": "Some of these results are doubtful; see the notes after them.", "structure": {"cell": {"a": 8.245, "b": 9.428, "c": 9.905, "alpha": 69.18, "beta": 70.4, "gamma": 71.62}, "sites": [["N", "2i", 0.3192, 0.3073, 0.491], ["N", "2i", 0.3814, 0.5341, 0.3513], ["H", "2i", 0.0114, 0.305, 0.2505], ["H", "2i", 0.04, 0.6631, 0.4315], ["H", "2i", 0.0857, 0.143, 0.3942], ["H", "2i", 0.1287, 0.5106, -0.0007], ["H", "2i", 0.1396, 0.7652, 0.5777], ["H", "2i", 0.2212, 0.6685, 0.9779], ["H", "2i", 0.2205, 0.5084, 0.1381], ["H", "2i", 0.2917, 0.7669, 0.3574], ["H", "2i", 0.2942, 0.737, 0.1893], ["H", "2i", 0.3359, 0.2337, 0.2104], ["H", "2i", 0.3311, 0.1486, 0.081], ["H", "2i", 0.339, 0.5403, 0.7221], ["H", "2i", 0.4155, 0.828, 0.5465], ["H", "2i", 0.4467, 0.2999, 0.0185], ["H", "2i", 0.4953, 0.723, 0.2296], ["Zn", "1a", 0, 0, 0], ["Zn", "2i", 0.2308, 0.1522, 0.6774], ["C", "2i", 0.0216, 0.7981, 0.6616], ["C", "2i", 0.0279, 0.3382, 0.8606], ["C", "2i", 0.049, 0.9107, 0.7235], ["C", "2i", 0.0672, 0.537, 0.4679], ["C", "2i", 0.1454, 0.5832, 0.0558], ["C", "2i", 0.2496, 0.4598, 0.4405], ["C", "2i", 0.3633, 0.7004, 0.2768], ["C", "2i", 0.4235, 0.9207, 0.8582], ["C", "2i", 0.4137, 0.199, 0.1095], ["C", "2i", 0.4621, 0.5742, 0.6577], ["C", "2i", 0.4977, 0.2855, 0.4295], ["O", "2i", 0.028, 0.0925, 0.1429], ["O", "2i", 0.0236, 0.215, 0.83], ["O", "2i", 0.1473, 0.0032, 0.6335], ["O", "2i", 0.1623, 0.3891, 0.8154], ["O", "2i", 0.2767, 0.9094, 0.9492], ["O", "2i", 0.4466, 0.0286, 0.7359]], "relaxed_in": "r²SCAN+rVV10", "starting_structure": "a measured one from the Crystallography Open Database"}, "values": {"filled_shells": {"N 2p": {"electrons_per_atom": 3.4, "centre_eV": -5.37, "lower_mark_eV": -10.1, "upper_mark_eV": -2.0}, "H 1s": {"electrons_per_atom": 0.6, "centre_eV": -5.43, "lower_mark_eV": -8.8, "upper_mark_eV": -3.5}, "Zn 3d": {"electrons_per_atom": 9.9, "centre_eV": -4.79, "lower_mark_eV": -6.4, "upper_mark_eV": -2.9}, "C 2p": {"electrons_per_atom": 2.6, "centre_eV": -5.35, "lower_mark_eV": -8.5, "upper_mark_eV": -2.1}, "O 2p": {"electrons_per_atom": 4.8, "centre_eV": -3.68, "lower_mark_eV": -7.9, "upper_mark_eV": -1.0}}, "shares_within_0.3_eV_of_the_valence_band_top_percent": {"C 2p": 82, "N 2p": 15, "O 2p": 2, "H 1s": 1, "the rest": 1}, "shares_within_0.3_eV_of_the_conduction_band_bottom_percent": {"C 2p": 62, "N 2p": 31, "H 1s": 2, "O 2p": 1, "the rest": 4}, "shares_of_the_highest_filled_state_percent": {"C 2p": 81, "N 2p": 16, "O 2p": 2, "H 1s": 1, "the rest": 1}, "shares_of_the_lowest_empty_state_percent": {"C 2p": 61, "N 2p": 31, "H 1s": 2, "O 2p": 1, "the rest": 4}}, "ground_state": {"method": "r²SCAN+rVV10", "program": "our DFT code", "energy_above_hull_meV_per_atom": 134, "magnetic_order": "none"}, "notes_on_the_results": {"notes": ["What a shell has below the lowest energy that is counted, as in the 2s bands of N, O and F, is left out, so its count can be short. That limit may run through a band here, so the marks and centres of N 2p may depend on it.", "The remaining notes are on the crystal's structure and ground state.", "Its volume ends 5% smaller than in the measured structure from which it began. The calculation leaves out thermal and zero-point expansion."]}, "run_times": {"this_property": ["Our DFT code, r²SCAN+rVV10 single point with density of states (71 atoms, 36 k-points, 392-point k-mesh for the density of states): 3.7 min on 16 vCPUs (AMD EPYC)."]}}